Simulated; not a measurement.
{"formula": "ZrRuTe", "space_group": "F-43m", "property": "piezoelectric response", "method": {"name": "r²SCAN, from the Berry phases and stresses of strained cells, the Born charges and the vibrations at Γ, at 0 K", "program": "dft", "known_error": "In our tests of r²SCAN on three crystals like wurtzite, d₃₃ was 2 to 20% from the measured one, and a soft crystal's coefficients, or those whose electrons' and atoms' parts largely cancel, can be much further off."}, "notes": ["The coefficients are the independent ones of one domain, in Voigt's notation, with x along a and y in the plane of a and b. e is for a held strain, and d for a free crystal. Both change sign in the inverted crystal.", "The values leave out spin–orbit coupling.", "The remaining notes are on the crystal's structure and ground state.", "The gap in r²SCAN is typically 20 to 30% too narrow, by our tests."], "structure": {"cell": {"a": 6.292}, "sites": [["Zr", "4a", 0, 0, 0], ["Ru", "4c", 0.25, 0.25, 0.25], ["Te", "4b", 0.5, 0.5, 0.5]], "relaxed_in": "r²SCAN", "starting_structure": "a calculated one from the Open Quantum Materials Database"}, "values": {"largest_longitudinal_e_C_per_m2": 0.8, "largest_longitudinal_d_pC_per_N": 6.3, "largest_shear_d_pC_per_N": 11.0, "size_of_hydrostatic_d_pC_per_N": 0.0, "largest_longitudinal_g_mV_m_per_N": 26.7, "largest_thickness_coupling_k2_percent": 1.2, "largest_shear_thickness_coupling_k2_percent": 3.2, "largest_clamped_film_e31f_C_per_m2": 0.86, "largest_harvesting_figure_GPa": 3.2, "e_C_per_m2": {"e14": -0.7}, "d_pC_per_N": {"d14": -11.0}, "elastic_constants_GPa": {"C11": 247, "C12": 103, "C44": 63.5}}, "ground_state": {"method": "r²SCAN", "program": "dft", "energy_above_hull_meV_per_atom": 0, "magnetic_order": "none"}, "notes_on_the_results": {"notes": ["The longitudinal e is largest in size along [111], at −0.80 C/m². Of that, −0.39 comes from the electrons with the atoms held, and −0.41 from the atoms' shifts, to which the vibration at 181 cm⁻¹ (60% Te, 24% Zr and 16% Ru, by kinetic energy) gives −0.47.", "A plate's most nearly longitudinal thickness vibration has a coupling k² of up to 1.2%, with the plate's normal along [111]. Along it, the static permittivity with the cell held is 25.9, and the stiffness against stretching is 236 GPa. A shear thickness vibration's k² is up to 3.2%, with the normal along [110]. Its motion is along (x, y, z) = (0.00, 0.00, 1.00), with an e of 0.70 C/m² in size and a stiffness at zero field of 63.5 GPa. The static permittivity along that normal is 25.9.", "In a film that its substrate holds in the plane, the transverse coefficient e₃₁,f, which is the charge on its faces for a stretch in the plane, is up to 0.86 C/m² in size, with the film's normal along (x, y, z) = (0.44, 0.44, 0.78). With that normal, e₃₁,f is +0.86 C/m² for a stretch along (x, y, z) = (0.71, −0.71, 0.00), against +0.39 for one across that. Of the +0.86, +0.42 comes from the electrons with the atoms held, and +0.44 from the atoms' shifts, to which the vibration at 181 cm⁻¹ (60% Te, 24% Zr and 16% Ru, by kinetic energy) gives +0.50. The harvesting figure e₃₁,f²/ε is up to 3.2 GPa, with the normal along (x, y, z) = (0.44, 0.44, 0.78), where the film's relative permittivity is 26.4.", "In size, the largest longitudinal d is 6.3 pC/N, along [111]. The largest voltage coefficient g of a plate with electrodes on its faces, which is d over the free crystal's permittivity, both along its normal, is 26.7 mV m/N, along [111]. The largest shear coefficient of any cut is 11.0 pC/N in size, with the field along [001], and the shear in the plane normal to the field. The crystal isn't polar, so an equal pressure on all sides gives no polarisation."]}, "run_times": {"this_property": ["r²SCAN DFPT Γ-point phonons, permittivity and Born charges with their ground state (3 atoms, 7×7×7 k-mesh, further k-points of its own for the field's response): 22 s on 4 vCPUs (Intel Xeon).", "r²SCAN single point with Berry-phase polarisation, 3 runs (3 atoms, 8×8×8 k-mesh): 7 to 15 s each on 4 vCPUs (Intel Xeon), summing to 33 s.", "Together these used 3.7 vCPU-minutes."]}}